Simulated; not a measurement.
{"formula": "Ag2CuZnCl6", "space_group": "P1", "property": "magnetic ground state among collinear orders", "method": {"name": "r²SCAN", "program": "dft", "known_error": "On insulators without a U in our tests, it told rightly whether a magnet has a net moment or is an antiferromagnet in 124 of 135, missed measured ordered moments by 0.4 μB on average, and gave an order to 9 of 22 that really have none. Its competing phases and elements may have used any of our builds. Put on one zero, their energies agreed within 0.13 meV per atom in nine of ten, but about one magnetic run in fifty ended in another state."}, "notes": ["The moments are spins alone, and a site's is that within a sphere whose radius is about 0.4 of its atom's shortest bond.", "A label such as Ag2 counts that element's sites, in the structure's order.", "r²SCAN binds monovalent Cu in halides too weakly against divalent Cu and the metal, by 0.3 to 0.5 eV for each Cu atom in our tests against measurement. So it makes the real CuCl, CuBr and CuI unstable, and halides with less Cu too stable."], "caution": "Some of these results are doubtful; see the notes after them.", "structure": {"cell": {"a": 6.479, "b": 6.61, "c": 7.04, "alpha": 111.03, "beta": 91.58, "gamma": 119.95}, "sites": [["Ag", "1a", 0, 0, 0], ["Ag", "1a", 0.5952, 1.0952, 0.5537], ["Cu", "1a", 0.257, 0.5804, 0.8649], ["Zn", "1a", 0.6963, 0.4762, 0.1535], ["Cl", "1a", 0.0556, 0.4827, 0.1212], ["Cl", "1a", 0.4002, 0.3182, 0.8438], ["Cl", "1a", 0.4406, 0.1804, 0.2607], ["Cl", "1a", 0.569, 0.8374, 0.7622], ["Cl", "1a", 0.8242, 0.8945, 0.3173], ["Cl", "1a", 0.9749, 0.5977, 0.6994]], "relaxed_in": "r²SCAN", "starting_structure": "a calculated one from the Alexandria database"}, "values": {"magnetic_order": "ferromagnetic", "kind_of_order_is_decided_in_this_method": false, "net_moment_μB_per_formula_unit": 1.0, "magnetisation_T": 0.049, "site_moments_μB": {"Ag2": 0.05, "Ag1": 0.03, "Cu": 0.51, "Cl6": 0.09, "Cl4": 0.1, "Cl1": 0.06, "Cl2": 0.06}, "list_of_orders": [{"order": "parallel spins", "energy_meV_per_magnetic_atom": 0}, {"order": "spins opposed in none of the Cu–Cu pairs at 6.48 Å, none at 6.55 Å and all at 7.04 Å", "energy_meV_per_magnetic_atom": 0.1}, {"order": "spins opposed in none of the Cu–Cu pairs at 6.48 Å, all at 6.55 Å and none at 7.04 Å", "energy_meV_per_magnetic_atom": 0.4}, {"order": "spins opposed in none of the Cu–Cu pairs at 6.48 Å, all at 6.55 Å and all at 7.04 Å", "energy_meV_per_magnetic_atom": 0.4}, {"order": "spins opposed in all of the Cu–Cu pairs at 6.48 Å, none at 6.55 Å and none at 7.04 Å", "energy_meV_per_magnetic_atom": 0.9}]}, "ground_state": {"method": "r²SCAN", "program": "dft", "energy_above_hull_meV_per_atom": 48}, "notes_on_the_results": {"notes": ["By their coarse meshes of k-points, the list's energies can be several meV off.", "The crystal's relaxation moved far from the starting structure.", "The magnetic order is undecided, since the lowest states are too close to rank with confidence. One of them has opposed spins and no net moment, and the values are for another.", "This is the lowest state found from 13 collinear starts. The list's distances and energies, per Cu, are from rougher runs with fewer k-points, on the structure relaxed from parallel spins. With the full k-points, and relaxed only where that promised a gain, the best other state lies 0.1 meV per Cu higher. In the rougher runs, an opposed order at +0.4 meV per Cu has a gap in r²SCAN that is 0.09 eV wider than parallel spins'. The list leaves out further states, from +1.3 up.", "Without a U, the gap in r²SCAN of a compound with moments on an open d shell can be several times too narrow."]}}